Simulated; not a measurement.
{"formula": "GaF3", "space_group": "Im-3", "property": "spin–orbit splittings at the band edges", "method": {"name": "r²SCAN with spin–orbit coupling", "program": "dft", "known_error": "In our tests on 11 semiconductors with no atom heavier than tellurium, r²SCAN's split-off energies were typically 5% under the measured ones (in Carrier and Wei, arXiv:cond-mat/0403409), while its gaps are usually too narrow, and its spin splittings have had only one test against measurement (Sakano et al., arXiv:1205.3005)."}, "notes": ["The bands, and so the gap, were made self-consistent with spin–orbit coupling, with no atom moved.", "The crystal has an inversion, which with time reversal keeps every level twofold, so no band's spins are split.", "The remaining notes are on the crystal's structure and ground state.", "The gap of a halide in r²SCAN is typically 25 to 35% too narrow, by our tests."], "structure": {"cell": {"a": 7.297}, "sites": [["Ga", "8c", 0.25, 0.25, 0.25], ["F", "24g", 0, 0.1998, 0.2927]], "relaxed_in": "r²SCAN", "starting_structure": "a calculated one from the Open Quantum Materials Database"}, "values": {"r²SCAN_gap_without_the_coupling_eV": 6.12, "r²SCAN_gap_with_the_coupling_eV": 6.12, "valence_top_at": "H", "conduction_bottom_at": "Γ", "valence_split_off_energy_eV": 0.027, "valence_spin_splitting_meV": 0, "valence_spin_splitting_coefficient_α_eV_Å": 0, "conduction_spin_splitting_meV": 0, "conduction_spin_splitting_coefficient_α_eV_Å": 0}, "measured": ["Measured on GaF3 (rhombohedral, R-3c): band gap 9.6 eV.", "Measured on GaF3 (R-3c): band gap 9.8 eV."], "ground_state": {"method": "r²SCAN", "program": "dft", "energy_above_hull_meV_per_atom": 9, "magnetic_order": "none"}, "notes_on_the_results": {"notes": ["Without the coupling, the valence edge at H is a threefold level. With it, the edge there is fourfold, counting spins, and a twofold level lies 27 meV lower, which is the split-off energy.", "Without the coupling, the conduction edge isn't a threefold level that lies clear of the other bands, so it gets no split-off energy.", "The remaining notes are on the crystal's structure and ground state.", "The crystal lies 9 meV per atom above another structure of this formula, a measured one (COD 8100893) in space group R-3c."]}, "run_times": {"this_property": ["r²SCAN+SOC single point with band energies (16 atoms, 4×4×4 k-mesh, with a search for the band edges over many further k-points): 6 s on 16 vCPUs (AMD EPYC)."]}}